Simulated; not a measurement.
{"formula": "BiSnF5", "space_group": "Cm", "property": "relaxed structure and formation energy", "method": {"name": "r²SCAN", "program": "dft", "known_error": "On oxides and halides in our tests, it missed measured formation enthalpies by 0.07 eV per atom and volumes by 1% on average. Its competing phases and elements may have used any of our builds. Put on one zero, their energies agreed within 0.13 meV per atom in nine of ten, but about one magnetic run in fifty ended in another state."}, "notes": ["A learned potential took the relaxation's first steps, and DFT finished it. No distortion of lower symmetry was looked for, except any that an order of spins or orbitals brings, so the crystal may be unstable against one.", "The values with spin–orbit coupling rest on a further run, with no atom moved. All the others leave it out. In our tests on four compounds of Pb, formation energies lay 0.12 eV per atom below measured enthalpies on average without the coupling, and 0.03 below with it.", "The hull is built from a list of measured and predicted phases of these elements, in the same method. Most of those were relaxed by a learned potential and then loosely by DFT, which in a few left the potential's cell as it was.", "Without spin–orbit coupling, which lowers free atoms of Tl, Pb, Bi and Po, the cohesive energy is too high.", "A label such as F1 counts that element's sites, in the structure's order.", "The formation energy is relative to rhombohedral Bi, grey Sn and F₂ molecules.", "Our list of phases has no other structure of this formula, so none was compared.", "Without spin–orbit coupling, the gap in r²SCAN of a compound of Pb, Bi or Po can be far wider than the real one, as it is in PbTe and Bi₂Te₃.", "With spin–orbit coupling a gap in r²SCAN is usually too narrow, so it needn't be nearer the real one than the gap without."], "values": {"formation_energy_eV_per_atom": -2.457, "energy_above_hull_meV_per_atom": 67, "cohesive_energy_eV_per_atom": 3.88, "band_gap_eV": 3.71, "gap_is_direct": false, "least_direct_gap_eV": 3.79, "density_g_per_cm3": 6.45, "volume_Å3_per_atom": 15.54, "magnetic_order": "none", "formation_energy_with_spin_orbit_eV_per_atom": -2.367, "band_gap_with_spin_orbit_eV": 2.82, "least_direct_gap_with_spin_orbit_eV": 2.91, "dimensions_of_bonding": 3, "is_polar": true, "nearest_neighbours_Å": {"Sn–F": 2.17, "Bi–F": 2.21}, "neighbours": {"Bi": "8 F at 2.21 to 2.60 Å [1 more F at 3.10 Å]", "Sn": "4 F (1 at 2.17, 2 at 2.24 and 1 at 2.26 Å) [SnF₄, all to one side, with angles of 73, 79, 117 and 124°]", "F1": "1 Bi at 2.25 Å and 1 Sn at 2.26 Å (Bi–F–Sn 111°)", "F2": "3 Bi (1 at 2.21 and 2 at 2.60 Å)", "F3": "1 Sn at 2.17 Å and 2 Bi at 2.54 Å", "F4": "2 Bi at 2.28 Å (114° apart)", "F5": "2 Sn at 2.24 Å (117° apart)"}, "shortest_distances_of_other_pairs_Å": {"Bi–Sn": 3.72, "Bi–Bi": 3.83, "Sn–Sn": 3.83}, "lowest_mixture_of_other_formulas": [{"formula": "BiF3", "space_group": "Pnma", "share_of_atoms": 0.571, "formation_energy_eV_per_atom": -2.612}, {"formula": "SnF2", "space_group": "Pbcn", "share_of_atoms": 0.429, "formation_energy_eV_per_atom": -2.406, "structure_is_from": "our own calculations"}], "energy_above_that_mixture_meV_per_atom": 67}, "structure": {"cell": {"a": 7.909, "b": 3.826, "c": 7.828, "beta": 113.34}, "sites": [["Bi", "2a", 0, 0, 0], ["Sn", "2a", 0.3661, 0, 0.4793], ["F", "2a", 0.0601, 0, 0.3062], ["F", "2a", 0.2724, 0, 0.9838], ["F", "2a", 0.4879, 0, 0.7815], ["F", "2a", 0.6512, 0, 0.1352], ["F", "2a", 0.7818, 0, 0.5717]], "relaxed_in": "r²SCAN", "before_relaxation": {"source": "a calculated one from the Alexandria database", "space_group": "Cm", "cell": {"a": 7.94, "b": 3.849, "c": 7.711, "beta": 110.51}, "sites": [["Bi", "2a", 0, 0, 0], ["Sn", "2a", 0.3629, 0, 0.4756], ["F", "2a", 0.0447, 0, 0.3094], ["F", "2a", 0.2789, 0, 0.9841], ["F", "2a", 0.4989, 0, 0.7807], ["F", "2a", 0.649, 0, 0.1372], ["F", "2a", 0.7758, 0, 0.5799]]}}, "notes_on_the_results": {"notes": ["Through its 8 F, Bi shares faces with 2 Bi, and corners with 4 Bi and 3 Sn. Through its 4 F, Sn shares corners with 3 Bi and 2 Sn (Sn–F–Sn 117°).", "The SnF₂ in the mixture lies 4 meV per atom below a measured form, which is in space group C2/c (COD 1523455).", "No moments survive from a start with parallel spins.", "The band gap is indirect, from a point near k = (1, 0.28, 0) to the zone-boundary point k = (1, 0, 0). The least direct gap lies at the zone-boundary point k = (1, 0, 0). Here k is in the reciprocal axes of the conventional cell."]}, "run_times": {"relaxation_and_ground_state": ["The learned potential PET-MAD, first guess at the structure, which DFT may not use (7 atoms): 9 s on 4 vCPUs (Intel Xeon).", "r²SCAN single point, 2 runs (7 atoms): 6 s (64 k-points) and 11 s (100 k-points, spin-polarised) on 4 vCPUs (AMD EPYC).", "r²SCAN relaxation (7 atoms, 100 k-points, 11 steps): 22 s on 4 vCPUs (AMD EPYC).", "r²SCAN relaxation (7 atoms, 400 k-points, 2 steps): 11 s on 16 vCPUs (AMD EPYC).", "r²SCAN single point with band energies, 3 runs (7 atoms, 100 k-points): from 7 s (bands at 15 k-points) to 15 s (bands at 170 k-points) on 4 vCPUs (AMD EPYC), summing to 30 s.", "r²SCAN+SOC single point with band energies (7 atoms, 64 k-points, bands at 13 k-points): 15 s on 4 vCPUs (AMD EPYC).", "r²SCAN+SOC single point with band energies (7 atoms, 64 k-points, with a search for the band edges over many further k-points): 8 s on 16 vCPUs (AMD EPYC).", "Together these used 11 vCPU-minutes."]}}